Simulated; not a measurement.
{"material": "amorphous Ba₀.₉Mg₀.₁O₁ on GaN", "family": "amorphous insulators on GaN and silicon carbide", "design": {"channel": "GaN", "host": "Ba", "guest": "Mg", "share": 0.1, "nitrogen": 0}, "what": "one cell of amorphous Ba₀.₉Mg₀.₁O₁", "formula": "Ba41Mg5O46", "method": "Quenched from the melt with the learned potential PET-MAD, which also gave the vibrations, and relaxed with its cell in r²SCAN (our DFT code). The gap with vibrations is from one snapshot, so its difference from the gap at rest is noisy. A gap is at Γ. It passes over one filled level for every 20 anions, and up to as many empty ones that are spread over fewer than ten atoms. Our DFT code is version 0.2.0, and VASP is version 6.6.1, in our patched build r10. PET-MAD gives forces in two ways, as the gradient of its energy and by a quicker direct prediction, which needn't agree with it. This cell was quenched with the gradient, and the glasses in the method's own check against measurements with the direct forces. The optical permittivity is from r²SCAN in VASP.", "check_against_measurements": {"summary": "Barriers for holes were compared with 18 photoemission values from three groups, mostly of simple oxides on GaN. A change of insulator within one group's values was 0.63 eV off, against 1.03 eV for predicting no change, but among the metal oxides alone it was hardly better than predicting no change. Barriers for electrons failed the same check (1.6 eV off, no better than no change), and oxynitrides, the interface's own dipole and the other properties are unchecked.", "properties": {"barrier for holes": {"bar": "missed, with an error in a change of 0.63 eV, where 0.5 was allowed and predicting no change gives 1.03", "least_change_taken_as_resolved": "0.65 eV"}}, "failed": {"barrier for electrons": "an error in a change of 1.63 eV, against a bar of 0.50 and 1.60 for predicting no change"}}, "known_limit": "Against 12 measured cases on GaN and SiC, ten of this method's conduction edges were within about 0.8 eV, as often high as low. MgO's was about 3 eV too low, and that of an oxide of Al and Ti 1.5 eV too high. So a change in the barrier for electrons between insulators was no better than predicting none.", "caveats": ["By our own rule, a cell is partly crystallised if its cations' strongest Bragg peak is over half a perfect crystal's. Glassy ones have 0.15 to 0.4 of it, and some lie between.", "The hybrid's gaps of these glasses can miss those of real films by about 2 eV either way. Silica's is 9.9 eV against a measured 8.9 (Afanas'ev and Stesmans, 2000), and MgO's barriers on GaN are 2.3 eV for holes and 0.1 for electrons, against a measured 1.2 and 2.8 (Supardan and colleagues, 2019)."], "quench_ps": 13.8, "partly_crystallised": false, "density_g_cm3": 5.225, "optical_permittivity_zz": 3.737, "gap_ev": {"r2scan": 2.646, "hse06": 3.514, "dielectric_dependent_pbe0": 4.38, "dielectric_dependent_pbe0_with_vibrations": 4.04}, "cations": {"Ba": {"anions_around": 4.976, "median_bond_angstrom": 2.666}, "Mg": {"anions_around": 4.0, "median_bond_angstrom": 1.991}}, "largest_force_left_ev_angstrom": 0.347, "structure_from_learned_potential": {"lattice_angstrom": [[12.875, 0.0, 0.0], [0.0, 12.875, 0.0], [0.0, 0.0, 12.875]], "sites_fractional": [["Ba", 0.2923, 0.4394, 0.4295], ["Ba", 0.6391, 0.8068, 0.8221], ["Ba", 0.8803, 0.2095, 0.0644], ["O", 0.4262, 0.3385, 0.2858], ["Ba", 0.1029, 0.8903, 0.7062], ["Ba", 0.4275, 0.7656, 0.3628], ["O", 0.8338, 0.3688, 0.1792], ["O", 0.3909, 0.3327, 0.5707], ["Ba", 0.1445, 0.1598, 0.9984], ["Ba", 0.7663, 0.5428, 0.0569], ["Ba", 0.1094, 0.5438, 0.8904], ["Ba", 0.4506, 0.2638, 0.0311], ["O", 0.1416, 0.319, 0.4297], ["O", 0.0484, 0.6978, 0.5354], ["Ba", 0.2391, 0.2618, 0.2278], ["Ba", 0.6566, 0.108, 0.8665], ["O", 0.6277, 0.1399, 0.6194], ["Ba", 0.4874, 0.742, 0.0676], ["O", 0.815, 0.1114, 0.208], ["O", 0.5566, 0.6432, 0.4483], ["O", 0.3826, 0.5404, 0.8272], ["Mg", 0.767, 0.0777, 0.3478], ["Ba", 0.2791, 0.3862, 0.736], ["Ba", 0.2973, 0.7465, 0.8512], ["O", 0.636, 0.6667, 0.9584], ["Ba", 0.9063, 0.9052, 0.4934], ["Ba", 0.8232, 0.1634, 0.6217], ["O", 0.7857, 0.5973, 0.2381], ["O", 0.5582, 0.4389, 0.0623], ["Ba", 0.0381, 0.4462, 0.1338], ["O", 0.0289, 0.0034, 0.052], ["Ba", 0.7064, 0.7478, 0.332], ["Ba", 0.0114, 0.038, 0.253], ["O", 0.4645, 0.849, 0.9013], ["Ba", 0.5342, 0.2653, 0.4298], ["O", 0.2559, 0.8228, 0.2304], ["O", 0.2133, 0.3744, 0.0378], ["Ba", 0.4257, 0.6155, 0.6217], ["O", 0.7217, 0.9467, 0.9443], ["O", 0.6204, 0.1216, 0.3356], ["O", 0.9062, 0.4611, 0.4041], ["O", 0.747, 0.9326, 0.3825], ["Ba", 0.909, 0.3507, 0.82], ["Ba", 0.3858, 0.0266, 0.917], ["Mg", 0.7982, 0.4588, 0.2968], ["O", 0.2505, 0.6803, 0.0293], ["O", 0.8979, 0.8768, 0.7147], ["Ba", 0.0887, 0.8176, 0.1226], ["Mg", 0.249, 0.6732, 0.1871], ["Ba", 0.5368, 0.5052, 0.2605], ["O", 0.1119, 0.6142, 0.2163], ["Ba", 0.1744, 0.8394, 0.4239], ["Ba", 0.6593, 0.2639, 0.1987], ["O", 0.2321, 0.5251, 0.595], ["O", 0.5489, 0.8177, 0.6208], ["Mg", 0.1661, 0.659, 0.625], ["O", 0.38, 0.6129, 0.2268], ["O", 0.9394, 0.4912, 0.9652], ["O", 0.2817, 0.7607, 0.6168], ["Ba", 0.0378, 0.4334, 0.5643], ["Ba", 0.9533, 0.2767, 0.3475], ["O", 0.6265, 0.5937, 0.6816], ["O", 0.5432, 0.8384, 0.2251], ["Ba", 0.3472, 0.5058, 0.0404], ["Ba", 0.9729, 0.6479, 0.3529], ["Ba", 0.9031, 0.6919, 0.6796], ["Ba", 0.5751, 0.5184, 0.8614], ["O", 0.1013, 0.6861, 0.7626], ["Ba", 0.3526, 0.9968, 0.2405], ["O", 0.3095, 0.1223, 0.0823], ["O", 0.0472, 0.2375, 0.1592], ["O", 0.7826, 0.7063, 0.5194], ["Ba", 0.5871, 0.9866, 0.4862], ["O", 0.0852, 0.3909, 0.7587], ["O", 0.8486, 0.1594, 0.8551], ["Ba", 0.3844, 0.9194, 0.6428], ["O", 0.8789, 0.1195, 0.4413], ["O", 0.009, 0.8464, 0.3074], ["O", 0.4494, 0.213, 0.8418], ["Ba", 0.2138, 0.1281, 0.4938], ["O", 0.1975, 0.088, 0.3125], ["Ba", 0.9031, 0.9693, 0.8942], ["O", 0.6743, 0.3952, 0.3658], ["O", 0.6014, 0.1425, 0.0475], ["Ba", 0.7394, 0.4878, 0.532], ["O", 0.1029, 0.9795, 0.5367], ["O", 0.38, 0.961, 0.448], ["Ba", 0.6712, 0.9793, 0.139], ["O", 0.2534, 0.9523, 0.8095], ["Mg", 0.6374, 0.7037, 0.5701], ["Ba", 0.5325, 0.2855, 0.6934], ["O", 0.849, 0.3581, 0.6363]]}, "structure_after_r2scan": {"lattice_angstrom": [[13.381, -0.04, -0.303], [-0.04, 13.283, 0.546], [-0.303, 0.546, 11.63]], "sites_fractional": [["Ba", 0.2642, 0.4425, 0.3995], ["Ba", 0.6991, 0.8468, 0.8511], ["Ba", 0.8248, 0.2125, 0.0488], ["O", 0.4011, 0.3202, 0.2425], ["Ba", 0.0994, 0.8872, 0.7445], ["Ba", 0.4147, 0.7545, 0.3749], ["O", 0.805, 0.37, 0.17], ["O", 0.4383, 0.4037, 0.5215], ["Ba", 0.1376, 0.1902, 0.9331], ["Ba", 0.7736, 0.557, 0.0944], ["Ba", 0.1172, 0.5358, 0.957], ["Ba", 0.4288, 0.2609, 0.0205], ["O", 0.1593, 0.2755, 0.4067], ["O", 0.0465, 0.7199, 0.523], ["Ba", 0.2157, 0.2344, 0.2036], ["Ba", 0.6425, 0.1145, 0.8452], ["O", 0.591, 0.1662, 0.6168], ["Ba", 0.4837, 0.7818, 0.0508], ["O", 0.8482, 0.1021, 0.2294], ["O", 0.5684, 0.6569, 0.4492], ["O", 0.4032, 0.5259, 0.8345], ["Mg", 0.7598, 0.0711, 0.351], ["Ba", 0.2678, 0.3876, 0.773], ["Ba", 0.3029, 0.697, 0.8341], ["O", 0.6461, 0.7076, 0.99], ["Ba", 0.8843, 0.8948, 0.5188], ["Ba", 0.7658, 0.2425, 0.5669], ["O", 0.8149, 0.5626, 0.3068], ["O", 0.566, 0.4727, 0.1057], ["Ba", 0.0004, 0.398, 0.1903], ["O", 0.0626, 0.0025, 0.9321], ["Ba", 0.6994, 0.751, 0.3251], ["Ba", 0.9837, 0.0074, 0.1403], ["O", 0.5395, 0.9428, 0.9417], ["Ba", 0.4746, 0.2072, 0.4247], ["O", 0.2621, 0.8052, 0.2327], ["O", 0.2393, 0.3702, 0.9991], ["Ba", 0.4243, 0.5753, 0.6095], ["O", 0.7804, 0.0089, 0.9586], ["O", 0.6198, 0.1225, 0.329], ["O", 0.9204, 0.3401, 0.4095], ["O", 0.7323, 0.9257, 0.3645], ["Ba", 0.9141, 0.3797, 0.8351], ["Ba", 0.3789, 0.0401, 0.8877], ["Mg", 0.8068, 0.4092, 0.3304], ["O", 0.2484, 0.6628, 0.0382], ["O", 0.8879, 0.8689, 0.7392], ["Ba", 0.1486, 0.8351, 0.0552], ["Mg", 0.2429, 0.6536, 0.2091], ["Ba", 0.5329, 0.4899, 0.3423], ["O", 0.1329, 0.5558, 0.2491], ["Ba", 0.1447, 0.8636, 0.3994], ["Ba", 0.6289, 0.2979, 0.2014], ["O", 0.2148, 0.5176, 0.5884], ["O", 0.5669, 0.8221, 0.6514], ["Mg", 0.1682, 0.6566, 0.605], ["O", 0.3668, 0.5936, 0.2816], ["O", 0.9405, 0.5093, 0.0009], ["O", 0.2932, 0.7441, 0.5799], ["Ba", 0.0465, 0.4037, 0.5621], ["Ba", 0.9823, 0.1642, 0.385], ["O", 0.6187, 0.5707, 0.6849], ["O", 0.5219, 0.8559, 0.2281], ["Ba", 0.3717, 0.4892, 0.093], ["Ba", 0.9905, 0.6538, 0.3275], ["Ba", 0.9306, 0.6738, 0.6973], ["Ba", 0.5823, 0.551, 0.8936], ["O", 0.1274, 0.6705, 0.7718], ["Ba", 0.3515, 0.9907, 0.242], ["O", 0.318, 0.1114, 0.0656], ["O", 0.0262, 0.2284, 0.0943], ["O", 0.7727, 0.721, 0.5424], ["Ba", 0.6052, 0.9871, 0.5065], ["O", 0.0789, 0.3191, 0.7685], ["O", 0.7991, 0.227, 0.8014], ["Ba", 0.3926, 0.8903, 0.6418], ["O", 0.8293, 0.0858, 0.501], ["O", 0.025, 0.8283, 0.2249], ["O", 0.3919, 0.2349, 0.8037], ["Ba", 0.2202, 0.1084, 0.5042], ["O", 0.1724, 0.052, 0.301], ["Ba", 0.9037, 0.0459, 0.8056], ["O", 0.6842, 0.3736, 0.41], ["O", 0.6095, 0.1879, 0.0284], ["Ba", 0.7482, 0.5252, 0.5379], ["O", 0.0842, 0.9894, 0.5567], ["O", 0.397, 0.0271, 0.4602], ["Ba", 0.6455, 0.0011, 0.1369], ["O", 0.2859, 0.8892, 0.8253], ["Mg", 0.6336, 0.7063, 0.596], ["Ba", 0.5279, 0.3231, 0.6918], ["O", 0.905, 0.4884, 0.6562]]}, "run_times": ["r²SCAN and HSE06 on the channel's crystal in our DFT code (4 atoms): 11 s on 16 vCPUs (Intel Xeon).", "melt and quench of the insulator on the channel with PET-MAD, 10 runs (275 atoms): 968 to 1,641 s each on 16 vCPUs (AMD EPYC).", "r²SCAN relaxation of the stack in our DFT code, 10 runs (365 atoms): 749 to 1,557 s each on 16 vCPUs (AMD EPYC, Intel Xeon).", "melt, quench and vibrations of the glass with PET-MAD, on its energy's gradient, 6 runs (92 atoms): 2,303 to 2,375 s each on 4 vCPUs (AMD EPYC).", "r²SCAN relaxation of the glass in our DFT code, 6 runs (92 atoms): 231 to 545 s each on 16 vCPUs (AMD EPYC, Intel Xeon).", "levels of the glass in our DFT code, once with HSE06 and twice with dielectric-dependent PBE0, 6 runs (92 atoms): 304 to 509 s each on 16 vCPUs (AMD EPYC, Intel Xeon)."]}